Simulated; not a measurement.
{"material": "amorphous SiO₂/largely crystalline HfO₂ with an oxide layer of 75% Be and 25% Tb", "family": "dipole layers between amorphous silica and largely crystalline hafnia", "design": {"dopant": "Be", "codopant": "Tb", "share": 25}, "added_cations_1e14_per_cm2": {"Be": 5.44, "Tb": 1.81}, "method": "Learned potentials made this structure. NEP89 quenched the two films, and PET-MAD relaxed them, and then, with every mass set to 25 u, melted the middle of the stack at 5000 K, held it at 3200 K for 4.5 ps, cooled it to 1400 K in 9 ps and then to 100 K, and relaxed it. r²SCAN in our DFT code at 500 eV (PAW, Γ point, dipole correction) then relaxed it for up to 12 steps, towards 0.12 eV/Å. Atoms tagged 0 stayed where the potentials put them, and those tagged 2 moved as one body. The undoped stacks' and crystalline oxides' values were calculated beforehand in our DFT code, with the same PAW files. A threshold shift is the vacuum step of a blank, which is the same stack with a layer of HfO₂, less this stack's. The learned potential is poor for open 4f shells, so it melted Y in place of Tb, and only the DFT relaxation tells the two apart. There Tb is trivalent, with its 4f electrons held in the core, so their levels are left out of the gap.", "check_against_measurements": "This method missed its check: for six elements, differences between mean shifts were 0.32 V off, where 0.25 was allowed and predicting no change gives 0.44. That supports a large change's direction, and not its size. The other quantities are unchecked. No measured shift was compared for Be. No measured shift was compared for Tb.", "limits": "There is no silicon channel, gate metal or fixed charge, and the layer was put at the interface by hand. The potentials have no explicit long-range electrostatics. PET-MAD's energies favour large dipoles more than r²SCAN's do, so it probably exaggerates differences between layers. The slab's free faces can set its gap. The melt's height is fixed by an assumed volume for each oxide, which the added thickness mostly repeats.", "note": "This is one small glass. Its step scatters from glass to glass by 0.6 to 1.2 V, depending on the layer, so only the mean of many is a prediction. A state's shares are as our DFT code divides it among the atoms, and another division would give other shares.", "caution": "Some of these results are doubtful; see the notes after them.", "zero_of_the_shifts": "The blank only adds HfO₂ to HfO₂, which should shift nothing, yet its vacuum step lies 0.26 ± 0.05 V from that of the stack with no layer, for an unknown cause. So the zero of these shifts is unsure by about that much, and those from the blank were mostly more negative than the measured ones. This layer's mean shift is negative from the blank and positive from the stack with no layer, so the calculation doesn't show which way it moves a threshold.", "threshold_shift_of_all_cells_V": {"mean": -0.131, "standard_error": 0.073, "cells": 128, "mean_from_the_stack_with_no_layer": 0.133}, "r2SCAN": {"vacuum_step_hafnia_less_silica_eV": -1.03, "slab_gap_eV": 4.308, "highest_filled_state_shares": {"O": 0.94, "Si": 0.02, "Hf": 0.01, "Be": 0.02, "Tb": 0.0}, "lowest_empty_state_shares": {"O": 0.46, "Si": 0.01, "Hf": 0.33, "Be": 0.02, "Tb": 0.18}, "threshold_shift_V": -0.615, "largest_force_left_eV_per_angstrom": 0.117, "dopants": {"Be": {"effective_coordination_number": 3.16, "oxygen_bond_angstrom": 1.588, "share_of_its_oxygens_on_Si": 0.24, "share_of_its_oxygens_on_Hf": 0.71}, "Tb": {"effective_coordination_number": 4.81, "oxygen_bond_angstrom": 2.295, "share_of_its_oxygens_on_Si": 0.3, "share_of_its_oxygens_on_Hf": 0.6}}, "Si_O_Si_bridges": 45, "oxygens_on_one_Si": 6, "O_O_bonds": 0}, "structure_from_the_learned_potentials": {"cell_angstrom": [10.5, 10.5, 28.0], "elements": "O Si Si O O Si Si O O Si O O Si O O O O O Si O O O O O O O O O Si O O Si O O O Si Si O O O Si O O O Si O O Si O O Si Si Si O Si O O O O Si O O Si Si Si O Si Si O O O O O O Hf O Hf Hf O O O O Hf Hf O Hf O O O O O O Hf Hf O O Hf Hf O O Hf O O Hf Hf O O O O Hf Hf O O Hf O O Hf O O O O O Hf O O Hf O Hf O Hf O O O O Hf O O O Hf O O O O Hf Be O Be Tb O O O O O O Be O Be Be O Tb Be", "tags": "01110100000101101000111101010101000000001111011110100011100101011101100111221122212122111222121122112212222111121121112212121211122222121122112111111111111111111", "positions_angstrom": [[0.079, 10.281, 7.626], [7.368, 2.722, 11.65], [6.028, 6.385, 10.163], [1.219, 3.874, 9.802], [1.404, 2.57, 7.422], [6.312, 3.527, 8.956], [5.028, 10.358, 6.99], [2.867, 2.865, 5.312], [10.083, 4.404, 7.645], [9.795, 4.608, 6.034], [2.537, 8.238, 8.394], [8.705, 1.897, 12.013], [1.362, 2.436, 5.8], [9.172, 8.211, 11.591], [4.462, 10.497, 10.796], [9.0, 10.304, 5.466], [7.532, 6.986, 9.906], [5.268, 10.115, 8.569], [1.043, 3.939, 8.222], [8.203, 4.44, 5.683], [8.738, 9.167, 9.162], [5.918, 5.838, 11.637], [0.787, 2.318, 11.848], [0.72, 8.906, 10.117], [4.459, 1.349, 6.686], [10.445, 10.408, 12.11], [0.972, 0.906, 5.41], [5.046, 7.74, 9.89], [0.024, 10.211, 5.988], [2.294, 4.556, 11.936], [4.045, 9.175, 6.457], [4.75, 1.612, 10.752], [6.815, 3.069, 7.466], [0.403, 8.743, 5.467], [2.076, 5.134, 7.827], [9.358, 0.05, 8.678], [3.682, 5.298, 8.049], [0.218, 3.483, 5.273], [10.279, 6.094, 5.584], [7.656, 1.917, 5.347], [2.117, 5.118, 10.426], [1.203, 8.16, 12.659], [7.236, 3.861, 12.79], [3.474, 2.176, 11.61], [0.621, 7.326, 6.207], [3.583, 5.282, 9.708], [7.433, 3.28, 10.125], [5.363, 9.347, 10.003], [6.799, 9.377, 10.787], [2.228, 7.192, 5.996], [0.169, 8.873, 11.66], [4.264, 2.882, 6.158], [7.805, 0.562, 6.212], [8.265, 0.832, 7.757], [10.098, 1.312, 11.422], [5.096, 2.484, 9.444], [5.956, 5.137, 9.03], [6.435, 10.212, 6.208], [4.238, 3.925, 7.415], [2.064, 8.764, 13.978], [4.31, 6.599, 7.295], [1.3, 6.481, 10.137], [3.308, 7.849, 7.005], [2.19, 2.969, 12.321], [1.16, 7.739, 9.088], [9.874, 1.068, 9.832], [7.058, 3.302, 5.895], [8.072, 8.409, 10.418], [10.078, 4.814, 16.859], [5.545, 3.432, 5.278], [0.199, 7.421, 7.792], [6.028, 1.754, 11.77], [0.215, 5.241, 14.367], [4.588, 8.795, 17.092], [4.182, 3.744, 21.201], [0.3, 3.746, 22.675], [5.916, 8.895, 18.612], [8.838, 5.892, 15.237], [5.597, 5.498, 20.718], [3.067, 5.493, 20.913], [2.742, 0.242, 22.724], [10.158, 7.455, 15.344], [6.845, 1.993, 22.301], [0.559, 5.406, 18.535], [8.319, 5.494, 20.913], [6.846, 8.992, 22.301], [2.208, 2.146, 16.94], [4.439, 0.346, 18.899], [2.132, 8.954, 17.104], [7.991, 7.242, 22.725], [5.55, 3.746, 22.673], [5.594, 1.996, 20.716], [3.361, 3.822, 17.538], [1.596, 8.991, 22.303], [7.616, 8.791, 17.385], [1.765, 3.76, 18.9], [1.596, 5.492, 22.304], [4.183, 7.244, 21.202], [6.971, 7.211, 19.111], [7.255, 1.739, 16.957], [1.596, 1.993, 22.301], [0.3, 0.246, 22.674], [6.029, 2.294, 14.524], [9.433, 3.744, 21.201], [9.432, 7.245, 21.201], [0.3, 7.248, 22.677], [0.345, 1.997, 20.718], [9.907, 2.051, 17.0], [9.695, 0.288, 19.102], [3.239, 7.179, 17.205], [5.955, 5.557, 18.616], [3.068, 8.992, 20.913], [4.606, 5.527, 17.096], [8.471, 3.595, 17.322], [7.992, 0.242, 22.724], [1.725, 7.09, 18.602], [8.456, 0.128, 17.542], [4.505, 3.793, 19.172], [2.741, 7.24, 22.726], [3.068, 1.995, 20.912], [9.664, 7.246, 18.86], [8.318, 8.994, 20.913], [3.298, 0.081, 17.244], [2.742, 3.743, 22.727], [4.58, 0.604, 15.77], [9.432, 0.244, 21.2], [4.918, 2.629, 17.033], [5.921, 1.997, 18.669], [1.727, 0.261, 18.743], [4.181, 0.244, 21.2], [5.55, 0.248, 22.674], [0.347, 5.498, 20.719], [8.318, 1.995, 20.911], [5.549, 7.247, 22.677], [0.652, 8.959, 18.552], [0.346, 8.997, 20.717], [2.069, 5.216, 16.768], [10.069, 9.526, 16.942], [6.847, 5.492, 22.303], [5.597, 8.997, 20.718], [4.419, 7.196, 19.04], [7.0, 3.751, 18.712], [7.992, 3.742, 22.726], [0.699, 1.987, 18.609], [8.187, 7.274, 18.078], [2.42, 2.68, 13.895], [6.885, 5.453, 12.738], [0.806, 3.488, 15.43], [3.366, 9.597, 13.571], [2.293, 7.356, 14.871], [7.576, 6.199, 13.85], [8.258, 3.815, 15.269], [6.954, 0.208, 18.94], [1.018, 9.718, 14.757], [7.155, 3.281, 14.3], [7.764, 5.845, 17.155], [0.06, 8.93, 15.613], [5.688, 1.802, 15.932], [9.686, 3.709, 19.081], [4.26, 1.027, 13.729], [0.879, 6.608, 14.76]]}, "structure_after_r2SCAN": {"cell_angstrom": [10.5, 10.5, 28.0], "elements": "O Si Si O O Si Si O O Si O O Si O O O O O Si O O O O O O O O O Si O O Si O O O Si Si O O O Si O O O Si O O Si O O Si Si Si O Si O O O O Si O O Si Si Si O Si Si O O O O O O Hf O Hf Hf O O O O Hf Hf O Hf O O O O O O Hf Hf O O Hf Hf O O Hf O O Hf Hf O O O O Hf Hf O O Hf O O Hf O O O O O Hf O O Hf O Hf O Hf O O O O Hf O O O Hf O O O O Hf Be O Be Tb O O O O O O Be O Be Be O Tb Be", "tags": "01110100000101101000111101010101000000001111011110100011100101011101100111221122212122111222121122112212222111121121112212121211122222121122112111111111111111111", "positions_angstrom": [[0.079, 10.281, 7.626], [7.252, 2.667, 11.67], [6.05, 6.382, 10.182], [1.229, 3.866, 9.797], [1.404, 2.57, 7.422], [6.271, 3.504, 8.96], [5.028, 10.358, 6.99], [2.867, 2.865, 5.312], [10.083, 4.404, 7.645], [9.795, 4.608, 6.034], [2.537, 8.238, 8.394], [8.528, 1.722, 11.997], [1.362, 2.436, 5.8], [9.154, 8.302, 11.603], [4.408, 10.484, 10.781], [9.0, 10.304, 5.466], [7.544, 7.004, 9.93], [5.268, 10.115, 8.569], [1.043, 3.939, 8.222], [8.203, 4.44, 5.683], [8.735, 9.164, 9.144], [5.959, 5.817, 11.649], [0.548, 2.47, 11.888], [0.713, 8.909, 10.12], [4.459, 1.349, 6.686], [10.513, 10.463, 12.102], [0.972, 0.906, 5.41], [5.058, 7.735, 9.918], [0.024, 10.211, 5.988], [2.252, 4.558, 11.946], [4.045, 9.175, 6.457], [4.615, 1.614, 10.746], [6.815, 3.069, 7.466], [0.403, 8.743, 5.467], [2.076, 5.134, 7.827], [9.358, 0.05, 8.678], [3.682, 5.298, 8.049], [0.218, 3.483, 5.273], [10.279, 6.094, 5.584], [7.656, 1.917, 5.347], [2.109, 5.119, 10.433], [1.174, 8.169, 12.673], [7.222, 3.81, 12.811], [3.265, 2.135, 11.519], [0.621, 7.326, 6.207], [3.577, 5.275, 9.71], [7.368, 3.213, 10.144], [5.344, 9.353, 10.007], [6.79, 9.416, 10.769], [2.228, 7.192, 5.996], [0.175, 8.908, 11.672], [4.264, 2.882, 6.158], [7.805, 0.562, 6.212], [8.265, 0.832, 7.757], [10.0, 1.32, 11.428], [5.031, 2.481, 9.444], [5.965, 5.129, 9.046], [6.435, 10.212, 6.208], [4.238, 3.925, 7.415], [1.992, 8.745, 14.03], [4.31, 6.599, 7.295], [1.295, 6.479, 10.13], [3.308, 7.849, 7.005], [2.044, 2.973, 12.303], [1.157, 7.742, 9.093], [9.85, 1.075, 9.832], [7.058, 3.302, 5.895], [8.064, 8.443, 10.419], [9.984, 4.69, 16.904], [5.545, 3.432, 5.278], [0.199, 7.421, 7.792], [5.842, 1.813, 11.819], [0.232, 5.17, 14.501], [4.362, 8.939, 17.219], [3.92, 3.81, 21.261], [0.038, 3.812, 22.735], [5.737, 8.958, 18.689], [8.869, 5.852, 15.283], [5.336, 5.564, 20.778], [2.806, 5.559, 20.973], [2.48, 0.308, 22.783], [10.185, 7.382, 15.575], [6.584, 2.059, 22.361], [0.343, 5.531, 18.59], [8.057, 5.56, 20.973], [6.585, 9.058, 22.361], [1.844, 2.348, 16.902], [4.166, 0.476, 18.964], [1.873, 8.997, 17.168], [7.729, 7.308, 22.785], [5.289, 3.812, 22.733], [5.333, 2.062, 20.776], [3.071, 3.956, 17.565], [1.335, 9.057, 22.363], [7.408, 8.833, 17.456], [1.523, 3.852, 18.968], [1.334, 5.558, 22.364], [3.921, 7.31, 21.262], [6.75, 7.218, 19.111], [6.972, 1.835, 17.014], [1.334, 2.059, 22.361], [0.039, 0.312, 22.734], [5.9, 2.366, 14.586], [9.172, 3.81, 21.261], [9.171, 7.311, 21.261], [0.038, 7.314, 22.737], [0.084, 2.063, 20.778], [9.596, 2.002, 17.092], [9.446, 0.311, 19.163], [3.004, 7.275, 17.4], [5.698, 5.582, 18.697], [2.807, 9.058, 20.973], [4.394, 5.612, 17.169], [8.237, 3.669, 17.402], [7.73, 0.308, 22.784], [1.482, 7.248, 18.835], [8.232, 0.206, 17.581], [4.219, 3.856, 19.213], [2.479, 7.306, 22.786], [2.806, 2.061, 20.972], [9.416, 7.296, 18.882], [8.056, 9.06, 20.973], [3.078, 0.121, 17.298], [2.48, 3.809, 22.787], [4.338, 0.728, 15.837], [9.17, 0.31, 21.26], [4.649, 2.768, 17.064], [5.628, 2.076, 18.71], [1.481, 0.382, 18.735], [3.92, 0.31, 21.26], [5.288, 0.314, 22.734], [0.086, 5.564, 20.779], [8.057, 2.061, 20.971], [5.288, 7.313, 22.736], [0.393, 9.055, 18.63], [0.085, 9.063, 20.777], [1.856, 5.543, 17.02], [9.847, 9.594, 16.958], [6.585, 5.558, 22.363], [5.335, 9.063, 20.778], [4.202, 7.269, 19.126], [6.749, 3.815, 18.788], [7.73, 3.808, 22.786], [0.441, 2.1, 18.664], [7.973, 7.315, 18.092], [2.257, 2.604, 13.856], [6.923, 5.419, 12.754], [0.348, 3.165, 15.337], [3.283, 9.599, 13.613], [2.248, 7.368, 14.94], [7.642, 6.149, 13.853], [8.297, 3.714, 15.254], [6.708, 0.287, 18.971], [0.916, 9.688, 14.797], [7.102, 3.256, 14.332], [7.671, 5.808, 17.15], [0.026, 8.908, 15.751], [5.478, 1.93, 15.999], [9.427, 3.757, 19.131], [4.097, 1.077, 13.77], [0.928, 6.496, 15.031]]}, "notes_on_the_results": {"known_limit": "Where our DFT code holds a lanthanide's 4f shell in the core, it uses pslibrary's PAW files with an added f projector. That projector was set by agreement with VASP, so a repeat in VASP isn't wholly independent. "}, "run_times": ["melt and quench of 2 cells with the learned potential PET-MAD, 64 runs (161 atoms): 2,638 to 6,477 s each on 4 vCPUs (AMD EPYC, Intel Xeon).", "r²SCAN relaxation in our DFT code, 128 runs (161 atoms): 132 to 972 s each on 16 vCPUs (AMD EPYC, Intel Xeon).", "HSE06 single point in our DFT code, 4 runs (161 atoms): 801 to 875 s each on 16 vCPUs (AMD EPYC, Intel Xeon)."]}